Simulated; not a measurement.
{"formula": "Ca3ZrSi2O9", "space_group": "P2_1/c", "property": "relaxed structure and ground state", "method": {"name": "HSEsol", "program": "dft", "in_general": "The crystal is relaxed with density functional theory in a plane-wave PAW code, using HSEsol, a hybrid of PBEsol with a quarter of exact exchange at short range, with spin. DFT starts from a learned potential's guess (PET-MAD or PET-OMat) where that lies near the starting structure, and from the starting structure too where the guess goes far. A few collinear magnetic orders are tried wherever a moment survives, and the relaxation keeps the starting symmetry unless such an order lowers it. All this is at 0 K, for perfectly ordered crystals, without zero-point energy, spin–orbit coupling, a Hubbard U or long-range dispersion forces. Here r²SCAN relaxes each crystal first and searches its magnetic orders. HSEsol then relaxes it again on a coarser k-mesh, and its energy is corrected to the usual mesh by the change that r²SCAN shows between the two. In HSE06, where we tested it, that leaves an error of about 2 meV per atom in an insulator, and up to 20 in a metal. Where both functionals give a crystal no moments and a gap of over 0.15 eV, and r²SCAN shows that the coarser mesh displaces its structure, that is corrected in the same way.", "caveats": ["HSEsol keeps HSE06's screening length, which HSE06's authors chose partly by its agreement with 13 solids' measured band gaps, and this crystal may have been among them."]}, "structure": {"cell": {"a": 7.323, "b": 10.111, "c": 10.346, "beta": 91.11}, "sites": [["Ca", "4e", 0.1181, 0.1728, 0.0885], ["Ca", "4e", 0.3645, 0.0787, 0.3875], ["Ca", "4e", 0.3732, 0.6961, 0.4003], ["Zr", "4e", 0.1225, 0.5642, 0.1151], ["Si", "4e", 0.1674, 0.6236, 0.6833], ["Si", "4e", 0.4011, 0.1356, 0.809], ["O", "4e", 0.0854, 0.0049, 0.2532], ["O", "4e", 0.0947, 0.1105, 0.5109], ["O", "4e", 0.1064, 0.7356, 0.2437], ["O", "4e", 0.1418, 0.6198, 0.5303], ["O", "4e", 0.305, 0.5001, 0.2633], ["O", "4e", 0.3423, 0.608, 0.0158], ["O", "4e", 0.3557, 0.2342, 0.2244], ["O", "4e", 0.379, 0.169, 0.9589], ["O", "4e", 0.3837, 0.6062, 0.727]], "relaxed_in": "HSEsol", "starting_structure": "a measured one from the Crystallography Open Database", "before_relaxation": {"space_group": "P2_1/c", "cell": {"a": 7.36, "b": 10.177, "c": 10.451, "beta": 90.87}, "sites": [["Ca", "4e", 0.1198, 0.1744, 0.0884], ["Ca", "4e", 0.3699, 0.0807, 0.3845], ["Ca", "4e", 0.3753, 0.693, 0.4006], ["Zr", "4e", 0.1245, 0.5629, 0.1148], ["Si", "4e", 0.166, 0.624, 0.6811], ["Si", "4e", 0.4, 0.135, 0.8074], ["O", "4e", 0.0825, 0.0033, 0.2541], ["O", "4e", 0.0976, 0.1113, 0.5056], ["O", "4e", 0.1069, 0.7366, 0.2432], ["O", "4e", 0.1391, 0.6206, 0.531], ["O", "4e", 0.3119, 0.501, 0.2603], ["O", "4e", 0.3404, 0.609, 0.0117], ["O", "4e", 0.3557, 0.2356, 0.2253], ["O", "4e", 0.3791, 0.1636, 0.9566], ["O", "4e", 0.3824, 0.6058, 0.7243]]}}, "values": {"volume_Å3_per_atom": 12.76, "density_g_per_cm3": 3.57, "formation_energy_eV_per_atom": -3.333, "band_gap_eV": 6.36, "least_direct_gap_eV": 6.54, "magnetic_order": "none"}, "measured": ["Measured at an unlisted temperature: a = 7.360 Å, b = 10.177 Å, c = 10.451 Å and β = 90.87° (Journal of Solid State Chemistry, 1995; COD 9012205). The relaxed volume is 2.1% smaller. In the measured cell, the relaxed fractional coordinates put every atom within 0.07 Å of its measured place."], "notes_on_the_results": {"notes": ["Relaxed Ca₃ZrSi₂O₉: space group P2_1/c, 60 atoms in the primitive cell, 12.76 Å³ per atom, 3.57 g/cm³", "Neighbours: Ca1 has 7 O (6 at 2.30 to 2.50 and 1 at 3.03 Å). Ca2 has 8 O (7 at 2.31 to 2.66 and 1 at 3.01 Å) and 1 Si at 3.01 Å. Ca3 has 7 O at 2.32 to 2.69 Å. Zr has 6 O at 1.98 to 2.19 Å [ZrO₆ octahedron, uneven bonds, angles 78 to 104°]. Si1 and Si2 have 4 O at 1.59 to 1.65 Å [SiO₄ tetrahedron, angles 99 to 117°]. O1 and O3 have 1 Si at 1.61 to 1.62 Å, 1 Zr at 2.15 to 2.19 Å (Si–O–Zr 116 to 142°) and 2 Ca at 2.42 to 2.56 Å. O2 has 2 Zr at 2.08 and 2.09 Å (101° apart) and 2 Ca at 2.34 and 2.39 Å. O4 has 1 Si at 1.59 Å and 3 Ca (1 at 2.31, 1 at 2.32 and 1 at 3.03 Å). O5 has 1 Si at 1.61 Å, 1 Zr at 2.12 Å (Si–O–Zr 138°) and 2 Ca at 2.48 and 3.01 Å. O6 has 1 Zr at 1.98 Å and 3 Ca (1 at 2.32, 1 at 2.33 and 1 at 2.37 Å). O7 has 1 Si at 1.61 Å and 3 Ca (1 at 2.30, 1 at 2.31 and 1 at 2.42 Å). O8 has 1 Si at 1.60 Å and 3 Ca (1 at 2.32, 1 at 2.36 and 1 at 2.66 Å). O9 has 2 Si at 1.65 Å (147° apart) and 2 Ca at 2.51 and 2.69 Å. The shortest Si–Si distance is 3.16 Å, Zr–Zr 3.23 Å, Zr–Si 3.25 Å, Ca–Zr 3.31 Å and Ca–Ca 3.42 Å.", "Formation energy: −3.333 eV per atom, from fcc Ca (space group Fm-3m), ω-Zr (space group P6/mmm; HSEsol puts this form 12 meV per atom lower than hcp Zr), Si (space group Fd-3m) and O₂ molecules.", "Magnetism: no moments.", "r²SCAN had relaxed the crystal to 13.04 Å³ per atom.", "Band gap (HSEsol): 6.36 eV, indirect, from a point near k = (0.5, 0.24, 0) to Γ. The least direct gap is 6.54 eV, at Γ. On this structure r²SCAN's gap is 5.35 eV, and its least direct gap is 5.43 eV. Here k is in the reciprocal axes of the conventional cell."]}, "run_times": {"this_calculation": ["The learned potential PET-MAD, first guess at the structure, which DFT may not use (60 atoms): 19 s on 4 vCPUs (AMD EPYC).", "r²SCAN single point, 3 runs (60 atoms): from 29 s (12 k-points, spin-polarised) to 46 s (54 k-points) on 16 vCPUs, summing to 1.8 min.", "r²SCAN single point (60 atoms, 6 k-points): 13 s on 4 vCPUs (AMD EPYC).", "r²SCAN relaxation (60 atoms, 12 k-points, 6 steps): 25 s on 16 vCPUs (AMD EPYC).", "HSEsol relaxation (60 atoms, 6 k-points, 6 steps): 15 min on 16 vCPUs (AMD EPYC).", "r²SCAN single point with band energies, 2 runs (60 atoms, 16 k-points): 16 s (bands at 15 k-points) and 71 s (bands at 60 k-points) on 16 vCPUs.", "HSEsol single point with band energies (60 atoms, 12 k-points, bands at 3 k-points): 10 min on 32 vCPUs (Intel Xeon).", "Together these used 10 vCPU-hours."]}}